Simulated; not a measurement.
{"material": "Ni(111) on NaTaO₃(120) (orthorhombic perovskite structure)", "family": "metal films on oxides and halides", "design": {"metal": "Ni(111)", "substrate": "NaTaO3(120)"}, "interface": "Ni(111) on NaTaO₃(120) (orthorhombic perovskite structure)", "metal_structure": "fcc", "model": "A clean film on a clean face, at 0 K. It is strained to a common cell with at least six of its atoms to a layer, and never to a smaller one or a multiple of that, even where the two lattices match, so it usually meets the face at many different sites. The work of adhesion is the work to part them, or twice the metal's surface energy if that is less. The contact angle follows from it by the Young–Dupré equation.", "method": "r²SCAN+rVV10 with PAW at 450 eV, in the DFT code. The learned potential PET-MAD searched for the face's reconstruction and the film's placing, and DFT relaxed the lowest that it found, with the ceramic's lower half held and the film's outer layers rigid. There is no dipole correction. Each material's crystal and surface energy, and an insulator's band edges, were calculated once beforehand, and aren't among this design's timed runs.", "check_against_measurements": {"summary": "The work of adhesion was compared with published wetting, mostly read at second hand (Harding 1970, Ogino 1973, Li 1992, Gladkikh 2015, and others). Nearly all is of liquid drops, whose works were divided by 0.78, the median ratio of the liquids' measured tensions to the calculated surface energies. On 46 pairs, changes were 0.73 J/m² off, against 0.84 for predicting none, but changes of substrate alone were no better than predicting none, and Fe, Co and Ni on silica came out about 1 J/m² too low. So the least change is supported only for a change of metal. A single contact angle, fitted to all pairs, does better, at 0.60. Pairs that reacted in the laboratory were left out, though some are allowed here, such as Ti on MgO. The angle was not scored, and the height and the barrier are unchecked. Three pairs that were found later, on Y₂O₃ and BaTiO₃, were missed by 0.4 to 0.6 J/m², and leave those figures nearly as they are. Only 16 of the listed crystals were compared, so the rest are unchecked, as are films of Sb, Bi and compounds.", "properties": {"work of adhesion": {"bar": "missed, with an error in a change of 0.73 J/m² where at most 0.45 was allowed, and 73% of signs right where 80% were needed", "least_change_taken_as_resolved": "0.8 J/m²"}}, "failed": {"a work of adhesion's change between two substrates": "an error in a change of 0.68 J/m², against a bar of 0.45 and 0.60 for predicting no change"}}, "warnings": ["A barrier below about 1 eV may be no barrier at all, since r²SCAN's Fermi level stops near its own conduction edge, which lies up to 0.8 eV below HSE06's.", "The pair was screened for reactions by a potential with no spin, which can miss this metal's.", "There is no Hubbard U, and no spin unless the metal is a magnet, so electrons that pass to the oxide's cations are poorly described."], "work_of_adhesion_J_per_m2": 1.11, "work_to_part_J_per_m2": 1.11, "work_to_part_before_sides_relax_J_per_m2": 2.29, "work_to_part_by_PET_MAD_J_per_m2": 0.74, "given_back_as_sides_relax_J_per_m2": {"film": 0.1, "ceramic": 1.08}, "contact_angle_degrees": 123, "metal_surface_energy_J_per_m2": 2.47, "ceramic_surface_energy_mean_of_both_faces_J_per_m2": 1.39, "first_layer_above_highest_ceramic_atom_angstrom": 1.32, "first_layer_to_nearest_ceramic_atom": {"Ni–O": {"least_angstrom": 1.92, "mean_angstrom": 2.51, "film_atoms": 28, "film_atoms_near_the_least": 14, "near_means_within_angstrom": 0.35}, "Ni–Na": {"least_angstrom": 2.66, "mean_angstrom": 3.42, "film_atoms": 28, "film_atoms_near_the_least": 9, "near_means_within_angstrom": 0.35}, "Ni–Ta": {"least_angstrom": 2.45, "mean_angstrom": 3.26, "film_atoms": 28, "film_atoms_near_the_least": 6, "near_means_within_angstrom": 0.35}}, "in_the_top_angstrom_of_a_cell_of_the_bare_face": "2 O and 2 Na", "area_angstrom2": 146.3, "film_principal_strains": [0.0283, -0.0235], "angle_as_laid_between_film_shortest_in_plane_bond_and_face_shortest_repeat_degrees": 22.4, "k_mesh": [3, 2, 1], "electron_barrier_with_HSE06_edges_eV": 0.5, "ceramic_HSE06_gap_on_its_mesh_eV": 4.28, "barrier_range_over_the_middle_atoms_eV": 0.66, "barrier_definition": "The bulk's HSE06 conduction edge, lined up on the electrostatic potential at the slab's middle atoms, less the slab's r²SCAN+rVV10 Fermi level. The range is the span of those atoms' line-ups. That span is between single sites of a thin, relaxed slab, and isn't the mean's error. In 173 test designs the innermost atoms alone moved the mean by at most about 0.25 eV.", "bulk_HSE06_and_r2SCAN_edges_seconds_on_16_CPUs": 293, "crystals": ["NaTaO₃ is indexed in Pnma, with a = 5.504 Å, b = 7.742 Å, c = 5.435 Å, as DFT relaxed it. It started from the Crystallography Open Database's entry 2310716, which PET-MAD relaxed first."], "structure_relaxed_by_PET_MAD": {"cell_angstrom": [[0.0, 10.87, 0.0], [-13.458, 0.0, 0.0], [0.0, 0.0, 28.286]], "elements": ["O", "O", "O", "O", "Na", "Na", "O", "O", "Ta", "Ta", "Ta", "Ta", "O", "O", "Na", "Na", "O", "O", "O", "O", "O", "O", "O", "O", "Na", "Na", "O", "O", "Ta", "Ta", "Ta", "Ta", "O", "O", "Na", "Na", "O", "O", "O", "O", "O", "O", "O", "O", "Na", "Na", "O", "O", "Ta", "Ta", "Ta", "Ta", "O", "O", "Na", "Na", "O", "O", "O", "O", "O", "O", "O", "O", "Na", "Na", "O", "O", "Ta", "Ta", "Ta", "Ta", "O", "O", "Na", "Na", "O", "O", "O", "O", "O", "O", "O", "O", "Na", "Na", "O", "O", "Ta", "Ta", "Ta", "Ta", "O", "O", "Na", "Na", "O", "O", "O", "O", "O", "O", "O", "O", "Na", "Na", "O", "O", "Ta", "Ta", "Ta", "Ta", "O", "O", "Na", "Na", "O", "O", "O", "O", "Ni", "Ni", "Ni", "Ni", "Ni", "Ni", "Ni", "Ni", "Ni", "Ni", "Ni", "Ni", "Ni", "Ni", "Ni", "Ni", "Ni", "Ni", "Ni", "Ni", "Ni", "Ni", "Ni", "Ni", "Ni", "Ni", "Ni", "Ni", "Ni", "Ni", "Ni", "Ni", "Ni", "Ni", "Ni", "Ni", "Ni", "Ni", "Ni", "Ni", "Ni", "Ni", "Ni", "Ni", "Ni", "Ni", "Ni", "Ni", "Ni", "Ni", "Ni", "Ni", "Ni", "Ni", "Ni", "Ni", "Ni", "Ni", "Ni", "Ni", "Ni", "Ni", "Ni", "Ni", "Ni", "Ni", "Ni", "Ni", "Ni", "Ni", "Ni", "Ni", "Ni", "Ni", "Ni", "Ni", "Ni", "Ni", "Ni", "Ni", "Ni", "Ni", "Ni", "Ni", "Ni", "Ni", "Ni", "Ni", "Ni", "Ni", "Ni", "Ni", "Ni", "Ni", "Ni", "Ni", "Ni", "Ni", "Ni", "Ni", "Ni", "Ni", "Ni", "Ni", "Ni", "Ni", "Ni", "Ni", "Ni", "Ni", "Ni", "Ni"], "positions_angstrom": [[-0.742, 2.778, 5.554], [-0.742, 8.213, 5.554], [-7.505, 2.394, 5.5], [-7.505, 7.829, 5.5], [-2.934, 2.764, 6.199], [-2.934, 8.198, 6.199], [-9.87, 4.863, 6.743], [-9.87, 10.298, 6.743], [-6.6, 2.755, 6.979], [-6.6, 8.19, 6.979], [-13.196, 2.761, 7.012], [-13.196, 8.196, 7.012], [-3.122, 0.544, 6.775], [-3.122, 5.979, 6.775], [-9.676, 2.643, 6.118], [-9.676, 8.078, 6.118], [-5.266, 4.085, 6.868], [-5.266, 9.519, 6.868], [-11.685, 1.618, 7.057], [-11.685, 7.053, 7.057], [-12.685, 4.512, 7.476], [-12.685, 9.947, 7.476], [-5.806, 1.216, 7.7], [-5.806, 6.651, 7.7], [-1.227, 5.45, 8.257], [-1.227, 0.015, 8.257], [-7.878, 3.179, 8.258], [-7.878, 8.614, 8.258], [-4.254, 10.84, 8.034], [-4.254, 5.406, 8.034], [-10.954, 10.839, 8.044], [-10.954, 5.404, 8.044], [-0.876, 2.278, 8.396], [-0.876, 7.713, 8.396], [-7.748, 0.028, 8.475], [-7.748, 5.463, 8.475], [-3.192, 3.898, 8.657], [-3.192, 9.332, 8.657], [-9.702, 1.158, 8.953], [-9.702, 6.592, 8.953], [-10.445, 3.878, 9.247], [-10.445, 9.313, 9.247], [-3.39, 1.219, 9.373], [-3.39, 6.654, 9.373], [-12.334, 2.703, 10.043], [-12.334, 8.138, 10.043], [-5.603, 4.974, 9.793], [-5.603, 10.409, 9.793], [-2.276, 2.718, 9.986], [-2.276, 8.153, 9.986], [-9.039, 2.717, 9.982], [-9.039, 8.152, 9.982], [-12.241, 0.422, 9.888], [-12.241, 5.857, 9.888], [-5.39, 2.648, 10.107], [-5.39, 8.083, 10.107], [-1.087, 4.294, 10.298], [-1.087, 9.729, 10.298], [-7.465, 1.576, 10.545], [-7.465, 7.011, 10.545], [-8.16, 4.299, 10.814], [-8.159, 9.741, 10.806], [-1.158, 1.528, 11.067], [-1.139, 6.995, 11.076], [-10.21, 5.418, 11.296], [-10.218, 10.82, 11.306], [-3.428, 3.124, 11.405], [-3.407, 8.568, 11.415], [-13.345, 0.002, 11.319], [-13.367, 5.467, 11.338], [-6.602, 10.845, 11.316], [-6.622, 5.416, 11.322], [-9.998, 2.315, 11.536], [-9.985, 7.768, 11.567], [-3.26, 10.898, 11.398], [-3.229, 5.433, 11.443], [-12.259, 3.987, 11.997], [-12.243, 9.412, 12.001], [-5.211, 1.14, 12.112], [-5.195, 6.55, 12.162], [-5.928, 3.866, 12.416], [-5.899, 9.275, 12.357], [-12.346, 1.279, 12.509], [-12.36, 6.728, 12.611], [-7.883, 2.698, 13.037], [-7.928, 8.252, 13.065], [-1.115, 4.963, 13.067], [-1.01, 10.414, 13.164], [-11.247, 2.724, 13.167], [-11.223, 8.176, 13.258], [-4.574, 2.695, 13.186], [-4.54, 8.116, 13.148], [-7.6, 0.372, 13.236], [-7.694, 5.981, 13.116], [-0.876, 2.688, 13.16], [-0.857, 8.092, 13.286], [-10.08, 4.353, 13.496], [-9.976, 9.764, 13.485], [-2.891, 1.626, 13.634], [-2.909, 7.034, 13.741], [-3.646, 4.286, 13.927], [-3.618, 9.756, 13.862], [-9.975, 1.581, 14.119], [-10.03, 7.058, 14.324], [-5.706, 5.408, 14.352], [-5.662, 10.725, 14.313], [-12.278, 3.0, 14.685], [-12.172, 8.722, 14.771], [-8.914, 0.042, 14.533], [-8.871, 5.406, 14.473], [-2.271, 0.08, 14.436], [-2.238, 5.471, 14.521], [-5.42, 2.143, 14.727], [-5.41, 7.862, 14.752], [-12.379, 0.068, 14.374], [-12.234, 5.312, 14.356], [-7.67, 4.015, 14.952], [-7.986, 9.334, 15.417], [-0.852, 1.004, 15.552], [-0.569, 6.157, 15.396], [-7.846, 7.816, 16.717], [-9.318, 9.748, 16.818], [-11.731, 9.293, 16.618], [-14.128, 9.02, 16.889], [-16.501, 8.669, 16.832], [-5.402, 8.181, 16.635], [-8.317, 12.131, 16.819], [-10.688, 11.726, 16.814], [-13.082, 11.334, 16.9], [-15.555, 10.93, 16.872], [-17.924, 10.596, 16.868], [-6.879, 10.188, 16.763], [-9.759, 14.045, 16.883], [-12.134, 13.729, 16.625], [-14.574, 13.336, 16.787], [-16.962, 12.914, 16.878], [-5.868, 12.573, 16.564], [-8.804, 16.382, 16.932], [-11.159, 15.98, 16.911], [-13.65, 15.646, 16.797], [-16.047, 15.224, 16.832], [-18.388, 14.874, 16.891], [-7.378, 14.475, 16.734], [-10.248, 7.365, 16.708], [-12.668, 7.039, 16.838], [-15.1, 17.62, 16.832], [-17.455, 17.132, 16.846], [-6.414, 16.776, 16.951], [-6.491, 7.347, 18.79], [-7.936, 9.261, 18.82], [-10.355, 8.857, 18.747], [-12.733, 8.476, 18.793], [-15.162, 8.083, 18.823], [-17.563, 7.707, 18.785], [-6.929, 11.592, 18.724], [-9.365, 11.192, 18.809], [-11.772, 10.77, 18.737], [-14.18, 10.413, 18.857], [-16.592, 10.033, 18.828], [-5.542, 9.616, 18.754], [-8.405, 13.521, 18.814], [-10.822, 13.12, 18.817], [-13.197, 12.766, 18.802], [-15.616, 12.373, 18.832], [-18.036, 11.98, 18.8], [-7.452, 15.832, 18.851], [-9.866, 15.449, 18.86], [-12.282, 15.046, 18.77], [-14.665, 14.672, 18.776], [-17.074, 14.299, 18.848], [-6.032, 13.887, 18.751], [-8.874, 6.961, 18.799], [-11.275, 17.424, 18.805], [-13.695, 17.011, 18.84], [-16.106, 16.632, 18.82], [-18.507, 16.242, 18.844], [-5.15, 6.776, 20.784], [-6.592, 8.717, 20.784], [-8.996, 8.329, 20.784], [-11.399, 7.94, 20.784], [-13.802, 7.552, 20.784], [-16.205, 7.164, 20.784], [-5.631, 11.046, 20.784], [-8.034, 10.658, 20.784], [-10.437, 10.27, 20.784], [-12.841, 9.882, 20.784], [-15.244, 9.493, 20.784], [-17.647, 9.105, 20.784], [-7.073, 12.987, 20.784], [-9.476, 12.599, 20.784], [-11.879, 12.211, 20.784], [-14.282, 11.822, 20.784], [-16.686, 11.434, 20.784], [-6.112, 15.316, 20.784], [-8.515, 14.928, 20.784], [-10.918, 14.54, 20.784], [-13.321, 14.152, 20.784], [-15.724, 13.763, 20.784], [-18.128, 13.375, 20.784], [-7.554, 17.257, 20.784], [-9.957, 16.869, 20.784], [-12.36, 16.481, 20.784], [-14.763, 16.093, 20.784], [-17.166, 15.704, 20.784], [-7.714, 7.811, 22.786], [-9.156, 9.752, 22.786], [-11.559, 9.364, 22.786], [-13.962, 8.976, 22.786], [-16.365, 8.588, 22.786], [-5.311, 8.199, 22.786], [-8.194, 12.081, 22.786], [-10.598, 11.693, 22.786], [-13.001, 11.305, 22.786], [-15.404, 10.917, 22.786], [-17.807, 10.528, 22.786], [-6.752, 10.14, 22.786], [-9.636, 14.022, 22.786], [-12.04, 13.634, 22.786], [-14.443, 13.246, 22.786], [-16.846, 12.858, 22.786], [-5.791, 12.47, 22.786], [-8.675, 16.352, 22.786], [-11.078, 15.963, 22.786], [-13.481, 15.575, 22.786], [-15.885, 15.187, 22.786], [-18.288, 14.799, 22.786], [-7.233, 14.41, 22.786], [-10.117, 7.423, 22.786], [-12.52, 7.035, 22.786], [-14.923, 17.516, 22.786], [-17.326, 17.128, 22.786], [-6.272, 16.74, 22.786]]}, "structure_relaxed_by_DFT": {"cell_angstrom": [[0.0, 10.87, 0.0], [-13.458, 0.0, 0.0], [0.0, 0.0, 28.286]], "elements": ["O", "O", "O", "O", "Na", "Na", "O", "O", "Ta", "Ta", "Ta", "Ta", "O", "O", "Na", "Na", "O", "O", "O", "O", "O", "O", "O", "O", "Na", "Na", "O", "O", "Ta", "Ta", "Ta", "Ta", "O", "O", "Na", "Na", "O", "O", "O", "O", "O", "O", "O", "O", "Na", "Na", "O", "O", "Ta", "Ta", "Ta", "Ta", "O", "O", "Na", "Na", "O", "O", "O", "O", "O", "O", "O", "O", "Na", "Na", "O", "O", "Ta", "Ta", "Ta", "Ta", "O", "O", "Na", "Na", "O", "O", "O", "O", "O", "O", "O", "O", "Na", "Na", "O", "O", "Ta", "Ta", "Ta", "Ta", "O", "O", "Na", "Na", "O", "O", "O", "O", "O", "O", "O", "O", "Na", "Na", "O", "O", "Ta", "Ta", "Ta", "Ta", "O", "O", "Na", "Na", "O", "O", "O", "O", "Ni", "Ni", "Ni", "Ni", "Ni", "Ni", "Ni", "Ni", "Ni", "Ni", "Ni", "Ni", "Ni", "Ni", "Ni", "Ni", "Ni", "Ni", "Ni", "Ni", "Ni", "Ni", "Ni", "Ni", "Ni", "Ni", "Ni", "Ni", "Ni", "Ni", "Ni", "Ni", "Ni", "Ni", "Ni", "Ni", "Ni", "Ni", "Ni", "Ni", "Ni", "Ni", "Ni", "Ni", "Ni", "Ni", "Ni", "Ni", "Ni", "Ni", "Ni", "Ni", "Ni", "Ni", "Ni", "Ni", "Ni", "Ni", "Ni", "Ni", "Ni", "Ni", "Ni", "Ni", "Ni", "Ni", "Ni", "Ni", "Ni", "Ni", "Ni", "Ni", "Ni", "Ni", "Ni", "Ni", "Ni", "Ni", "Ni", "Ni", "Ni", "Ni", "Ni", "Ni", "Ni", "Ni", "Ni", "Ni", "Ni", "Ni", "Ni", "Ni", "Ni", "Ni", "Ni", "Ni", "Ni", "Ni", "Ni", "Ni", "Ni", "Ni", "Ni", "Ni", "Ni", "Ni", "Ni", "Ni", "Ni", "Ni", "Ni", "Ni"], "positions_angstrom": [[-0.742, 2.778, 5.554], [-0.742, 8.213, 5.554], [-7.505, 2.394, 5.5], [-7.505, 7.829, 5.5], [-2.934, 2.764, 6.199], [-2.934, 8.198, 6.199], [-9.87, 4.863, 6.743], [-9.87, 10.298, 6.743], [-6.6, 2.755, 6.979], [-6.6, 8.19, 6.979], [-13.196, 2.761, 7.012], [-13.196, 8.196, 7.012], [-3.122, 0.544, 6.775], [-3.122, 5.979, 6.775], [-9.676, 2.643, 6.118], [-9.676, 8.078, 6.118], [-5.266, 4.085, 6.868], [-5.266, 9.519, 6.868], [-11.685, 1.618, 7.057], [-11.685, 7.053, 7.057], [-12.685, 4.512, 7.476], [-12.685, 9.947, 7.476], [-5.806, 1.216, 7.7], [-5.806, 6.651, 7.7], [-1.227, 5.45, 8.257], [-1.227, 0.015, 8.257], [-7.878, 3.179, 8.258], [-7.878, 8.614, 8.258], [-4.254, 10.84, 8.034], [-4.254, 5.406, 8.034], [-10.954, 10.839, 8.044], [-10.954, 5.404, 8.044], [-0.876, 2.278, 8.396], [-0.876, 7.713, 8.396], [-7.748, 0.028, 8.475], [-7.748, 5.463, 8.475], [-3.192, 3.898, 8.657], [-3.192, 9.332, 8.657], [-9.702, 1.158, 8.953], [-9.702, 6.592, 8.953], [-10.445, 3.878, 9.247], [-10.445, 9.313, 9.247], [-3.39, 1.219, 9.373], [-3.39, 6.654, 9.373], [-12.334, 2.703, 10.043], [-12.334, 8.138, 10.043], [-5.603, 4.974, 9.793], [-5.603, 10.409, 9.793], [-2.276, 2.718, 9.986], [-2.276, 8.153, 9.986], [-9.039, 2.717, 9.982], [-9.039, 8.152, 9.982], [-12.241, 0.422, 9.888], [-12.241, 5.857, 9.888], [-5.39, 2.648, 10.107], [-5.39, 8.083, 10.107], [-1.087, 4.294, 10.298], [-1.087, 9.729, 10.298], [-7.465, 1.576, 10.545], [-7.465, 7.011, 10.545], [-8.171, 4.304, 10.805], [-8.171, 9.75, 10.78], [-1.159, 1.53, 11.059], [-1.148, 6.989, 11.071], [-10.23, 5.421, 11.3], [-10.232, 10.816, 11.306], [-3.441, 3.134, 11.376], [-3.42, 8.58, 11.387], [-13.336, -0.011, 11.324], [-13.361, 5.457, 11.342], [-6.6, 10.838, 11.317], [-6.621, 5.42, 11.325], [-10.003, 2.311, 11.517], [-9.982, 7.769, 11.554], [-3.263, 10.898, 11.393], [-3.213, 5.435, 11.467], [-12.265, 3.971, 11.969], [-12.24, 9.402, 11.968], [-5.213, 1.139, 12.096], [-5.182, 6.544, 12.133], [-5.94, 3.859, 12.387], [-5.914, 9.261, 12.325], [-12.339, 1.269, 12.505], [-12.345, 6.717, 12.586], [-7.87, 2.658, 12.957], [-7.921, 8.251, 13.124], [-1.094, 4.947, 13.062], [-1.006, 10.392, 13.14], [-11.242, 2.723, 13.175], [-11.211, 8.165, 13.268], [-4.565, 2.712, 13.168], [-4.54, 8.112, 13.138], [-7.598, 0.365, 13.203], [-7.667, 5.992, 13.113], [-0.851, 2.668, 13.206], [-0.818, 8.062, 13.333], [-10.145, 4.392, 13.489], [-10.037, 9.81, 13.482], [-2.895, 1.629, 13.597], [-2.925, 7.037, 13.729], [-3.651, 4.315, 13.853], [-3.645, 9.776, 13.8], [-9.931, 1.631, 14.088], [-10.004, 7.076, 14.289], [-5.703, 5.401, 14.324], [-5.667, 10.738, 14.29], [-12.285, 2.97, 14.672], [-12.241, 8.691, 14.718], [-8.907, 0.053, 14.509], [-8.841, 5.354, 14.454], [-2.282, 0.076, 14.391], [-2.224, 5.473, 14.51], [-5.407, 2.165, 14.699], [-5.449, 7.886, 14.704], [-12.398, 0.038, 14.349], [-12.262, 5.292, 14.33], [-7.697, 3.93, 14.819], [-8.015, 9.338, 15.329], [-0.875, 1.014, 15.472], [-0.575, 6.243, 15.32], [-7.872, 7.837, 16.716], [-9.33, 9.76, 16.821], [-11.757, 9.327, 16.622], [-14.153, 9.031, 16.875], [-16.526, 8.684, 16.814], [-5.441, 8.196, 16.625], [-8.356, 12.136, 16.812], [-10.724, 11.722, 16.807], [-13.114, 11.357, 16.87], [-15.585, 10.951, 16.839], [-17.949, 10.594, 16.854], [-6.905, 10.198, 16.755], [-9.781, 14.076, 16.848], [-12.168, 13.738, 16.628], [-14.612, 13.368, 16.735], [-17.014, 12.94, 16.847], [-5.917, 12.567, 16.559], [-8.836, 16.413, 16.9], [-11.189, 15.998, 16.898], [-13.67, 15.662, 16.792], [-16.067, 15.243, 16.813], [-18.428, 14.888, 16.868], [-7.403, 14.483, 16.689], [-10.276, 7.405, 16.692], [-12.695, 7.048, 16.812], [-15.121, 17.622, 16.83], [-17.481, 17.152, 16.84], [-6.442, 16.791, 16.912], [-6.53, 7.363, 18.781], [-7.972, 9.269, 18.808], [-10.398, 8.884, 18.748], [-12.784, 8.507, 18.776], [-15.203, 8.117, 18.811], [-17.598, 7.733, 18.766], [-6.99, 11.62, 18.729], [-9.415, 11.21, 18.805], [-11.812, 10.813, 18.743], [-14.215, 10.445, 18.841], [-16.623, 10.07, 18.804], [-5.58, 9.657, 18.751], [-8.453, 13.546, 18.797], [-10.868, 13.153, 18.777], [-13.254, 12.793, 18.782], [-15.658, 12.4, 18.806], [-18.078, 12.002, 18.782], [-7.501, 15.856, 18.826], [-9.903, 15.472, 18.842], [-12.321, 15.085, 18.764], [-14.712, 14.696, 18.768], [-17.12, 14.319, 18.829], [-6.069, 13.92, 18.742], [-8.921, 6.977, 18.794], [-11.338, 17.447, 18.776], [-13.75, 17.04, 18.833], [-16.158, 16.656, 18.814], [-18.565, 16.264, 18.824], [-5.215, 6.808, 20.784], [-6.657, 8.748, 20.784], [-9.06, 8.36, 20.784], [-11.463, 7.972, 20.784], [-13.866, 7.584, 20.784], [-16.269, 7.196, 20.784], [-5.695, 11.078, 20.784], [-8.099, 10.69, 20.784], [-10.502, 10.301, 20.784], [-12.905, 9.913, 20.784], [-15.308, 9.525, 20.784], [-17.711, 9.137, 20.784], [-7.137, 13.019, 20.784], [-9.54, 12.63, 20.784], [-11.944, 12.242, 20.784], [-14.347, 11.854, 20.784], [-16.75, 11.466, 20.784], [-6.176, 15.348, 20.784], [-8.579, 14.96, 20.784], [-10.982, 14.571, 20.784], [-13.386, 14.183, 20.784], [-15.789, 13.795, 20.784], [-18.192, 13.407, 20.784], [-7.618, 17.289, 20.784], [-10.021, 16.901, 20.784], [-12.424, 16.512, 20.784], [-14.828, 16.124, 20.784], [-17.231, 15.736, 20.784], [-7.778, 7.843, 22.786], [-9.22, 9.784, 22.786], [-11.623, 9.396, 22.786], [-14.026, 9.007, 22.786], [-16.43, 8.619, 22.786], [-5.375, 8.231, 22.786], [-8.259, 12.113, 22.786], [-10.662, 11.725, 22.786], [-13.065, 11.336, 22.786], [-15.468, 10.948, 22.786], [-17.872, 10.56, 22.786], [-6.817, 10.172, 22.786], [-9.701, 14.054, 22.786], [-12.104, 13.666, 22.786], [-14.507, 13.278, 22.786], [-16.91, 12.889, 22.786], [-5.856, 12.501, 22.786], [-8.739, 16.383, 22.786], [-11.143, 15.995, 22.786], [-13.546, 15.607, 22.786], [-15.949, 15.218, 22.786], [-18.352, 14.83, 22.786], [-7.298, 14.442, 22.786], [-10.181, 7.454, 22.786], [-12.584, 7.066, 22.786], [-14.988, 17.548, 22.786], [-17.391, 17.16, 22.786], [-6.336, 16.771, 22.786]]}, "run_times": ["search of a film's placings with PET-MAD (232 atoms): 538 s on 16 vCPUs (AMD EPYC).", "r²SCAN+rVV10 relaxation of a slab, 3 runs (112 to 232 atoms): 184 to 3,845 s each on 60 vCPUs (AMD EPYC, Intel Xeon).", "r²SCAN+rVV10 relaxation of a slab, 3 runs (120 atoms): 137 to 1,650 s each on 16 vCPUs (AMD EPYC, Intel Xeon).", "r²SCAN+rVV10 levels of a slab (232 atoms): 466 s on 60 vCPUs (Intel Xeon)."]}